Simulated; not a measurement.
{"formula": "EuMg2Sb2", "space_group": "P-3m1", "property": "the band gap in LAK, TASK, mTASK or HLE17, semilocal stand-ins for a hybrid", "method": {"name": "a meta-GGA made for gaps, starting from the crystal as relaxed in r²SCAN+rVV10", "program": "VASP 6.6.1", "settings": {"functional": "LAK"}, "in_general": "Each meta-GGA is self-consistent on the ground state's structure and magnetic order, without spin–orbit coupling. Against measured gaps, our mean signed errors for s–p semiconductors and for insulators over 4.5 eV were: TASK +0.1 and −0.5 eV, mTASK +0.4 and +0.5, LAK −0.2 and −2.4, HLE17 −0.3 and −1.7, and r²SCAN −0.6 and −2.5. All were low for oxides with empty d shells, and TASK averaged −0.7 in oxides and fluorides. VASP gives the levels, and our own scripts find the band edges. Any check in GPAW calls Libxc through a wrapper of our own for LAK and HLE17, and makes some of its PAW files afresh."}, "structure": {"cell": {"a": 4.684, "c": 7.655}, "sites": [["Eu", "1a", 0, 0, 0], ["Mg", "2d", "1/3", "2/3", 0.3695], ["Sb", "2d", "1/3", "2/3", 0.7487]], "relaxed_in": "r²SCAN+rVV10", "starting_structure": "a measured one from the Crystallography Open Database"}, "values": {"band_gap_in_LAK_in_eV": null, "excess_of_the_least_direct_gap_over_the_band_gap_in_LAK_in_eV": null}, "notes_on_the_results": {"notes": ["Band gap in LAK, by VASP, on the structure and in the magnetic order that r²SCAN+rVV10 gave: not settled, since the electrons did not reach self-consistency."]}, "run_times": {"this_calculation": ["VASP, LAK ground state and band-edge search, including its r²SCAN start, with its SCF unconverged (10 atoms, 72 k-points, spin-polarised): 39 min on 16 vCPUs (AMD EPYC)."]}}